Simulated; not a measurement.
{"formula": "WPd3Cu2", "space_group": "P4/mmm", "property": "relaxed structure and formation energy", "method": {"name": "r²SCAN", "program": "dft", "known_error": "On alloys and other crystals with few anions or none in our tests, it missed measured formation enthalpies by 0.05 eV per atom and volumes by 1.5% on average. Its competing phases and elements may have used any of our builds. Put on one zero, their energies agreed within 0.13 meV per atom in nine of ten, but about one magnetic run in fifty ended in another state."}, "notes": ["A learned potential took the relaxation's first steps, and DFT finished it. No distortion of lower symmetry was looked for, except any that an order of spins or orbitals brings, so the crystal may be unstable against one.", "The values with spin–orbit coupling rest on a further run, with no atom moved. All the others leave it out.", "The hull is built from a list of measured and predicted phases of these elements, in the same method. Most of those were relaxed by a learned potential and then loosely by DFT, which in a few left the potential's cell as it was.", "In our tests the cohesive energies of 22 transition metals missed by 0.4 eV per atom on average, and a compound carries its elements' errors in proportion.", "The states at the Fermi level are averaged over about 0.1 eV.", "A label such as Pd1 counts that element's sites, in the structure's order.", "The formation energy is relative to bcc W, fcc Pd (ferromagnetic in r²SCAN, unlike the real metal; the moments lower that metal by about 10 meV per Pd atom) and fcc Cu.", "Our list of phases has no other structure of this formula, so none was compared."], "structure": {"cell": {"a": 2.774, "c": 10.798}, "sites": [["W", "1a", 0, 0, 0], ["Pd", "1d", 0.5, 0.5, 0.5], ["Pd", "2h", 0.5, 0.5, 0.1779], ["Cu", "2g", 0, 0, 0.3428]], "relaxed_in": "r²SCAN", "before_relaxation": {"source": "a calculated one from the Alexandria database", "space_group": "P4/mmm", "cell": {"a": 2.799, "c": 10.993}, "sites": [["W", "1a", 0, 0, 0], ["Pd", "1d", 0.5, 0.5, 0.5], ["Pd", "2h", 0.5, 0.5, 0.1756], ["Cu", "2g", 0, 0, 0.3418]]}}, "values": {"formation_energy_eV_per_atom": -0.057, "energy_above_hull_meV_per_atom": 45, "cohesive_energy_eV_per_atom": 4.73, "band_gap_eV": 0.0, "states_at_fermi_level_per_eV_per_atom": 0.57, "unenhanced_sommerfeld_coefficient_mJ_per_K2_per_mol_of_atoms": 1.33, "density_g_per_cm3": 12.6, "volume_Å3_per_atom": 13.85, "magnetic_order": "none", "formation_energy_with_spin_orbit_eV_per_atom": -0.052, "band_gap_with_spin_orbit_eV": 0.0, "states_at_fermi_level_with_spin_orbit_per_eV_per_atom": 0.55, "dimensions_of_bonding": 3, "is_polar": false, "nearest_neighbours_Å": {"Pd–Cu": 2.59, "W–Pd": 2.75}, "neighbours": {"W": "8 Pd at 2.75 Å and 4 W at 2.77 Å [cuboctahedron]", "Pd1": "8 Cu at 2.59 Å and 4 Pd at 2.77 Å [cuboctahedron]", "Pd2": "4 Cu at 2.65 Å, 4 W at 2.75 Å and 4 Pd at 2.77 Å [cuboctahedron]", "Cu": "8 Pd (4 at 2.59 and 4 at 2.65 Å) and 4 Cu at 2.77 Å [cuboctahedron]"}, "shortest_distances_of_other_pairs_Å": {"W–Cu": 3.7}, "lowest_mixture_of_other_formulas": [{"formula": "PdCu", "space_group": "Pm-3m", "share_of_atoms": 0.667, "formation_energy_eV_per_atom": -0.124, "structure_is_from": "the Materials Project"}, {"formula": "WPd8", "space_group": "I4/mmm", "share_of_atoms": 0.188, "formation_energy_eV_per_atom": -0.107, "structure_is_from": "Alexandria"}, {"formula": "W", "share_of_atoms": 0.146}], "energy_above_that_mixture_meV_per_atom": 45}, "notes_on_the_results": {"notes": ["No lower state came from starting with parallel or opposed spins."]}, "run_times": {"relaxation_and_ground_state": ["The learned potential PET-MAD, first guess at the structure, which DFT may not use (6 atoms): 9 s on 4 vCPUs (AMD EPYC).", "r²SCAN single point, 11 runs: from 8 s (6 atoms, 392 k-points, light settings) to 30 s (12 atoms, 196 k-points, spin-polarised, light settings) on 4 vCPUs (Intel Xeon), summing to 3.1 min.", "r²SCAN relaxation (6 atoms, 484 k-points, 6 steps): 16 s on 4 vCPUs (Intel Xeon).", "r²SCAN single point with band energies (6 atoms, 512 k-points, bands at 255 k-points): 30 s on 4 vCPUs (Intel Xeon).", "r²SCAN single point with density of states (6 atoms, 363 k-points, 2,904-point k-mesh for the density of states): 12 s on 4 vCPUs (Intel Xeon).", "r²SCAN+SOC single point with density of states (6 atoms, 363 k-points, 2,904-point k-mesh for the density of states): 10 s on 16 vCPUs (AMD EPYC).", "Together these used 20 vCPU-minutes."]}}